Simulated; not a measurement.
{"formula": "BaPdTeO6", "space_group": "P312", "property": "point defect", "of": {"defect": "Pd on Ba's site"}, "method": {"name": "r²SCAN supercell at one k-point, searched from several starting structures in PBEsol, corrected for its size, and set against HSE06's band edges", "program": "VASP 6.6.1, with our DFT code for the band edges and the permittivity, and pydefect 0.10.1 for the correction"}, "notes": ["Charges from +4 to −2 were calculated, in a supercell of 72 atoms whose images lie 10.4 Å apart. There, at one mean-value k-point, away from Γ, VASP relaxed 28 defect structures with PBEsol, and then, with r²SCAN, the best at each charge that the defect held. A relaxation stops, often at its first step in the second functional, once it is predicted to gain under 4 meV more in the first or 8 meV in the second, and that gain is counted. One that runs out of steps may have up to 50 meV left. The size correction (after Kumagai and Oba) uses a static permittivity of 7.7 to 11.4 by axis.", "The remaining notes are on the crystal's structure and ground state.", "In our tests on compounds of Rh, Ir, Pd, Pt or Au with oxygen or a halogen, the gap in r²SCAN was typically 30 to 50% narrower than HSE06's, which may itself be too wide."], "caution": "Some of these results are doubtful; see the notes after them.", "structure": {"cell": {"a": 5.22, "c": 5.841}, "sites": [["Ba", "1a", 0, 0, 0], ["Pd", "1d", "1/3", "2/3", 0.5], ["Te", "1f", "2/3", "1/3", 0.5], ["O", "6l", 0.3798, 0.0095, 0.6873]], "relaxed_in": "r²SCAN", "starting_structure": "a calculated one from the Alexandria database"}, "values": {"host_band_gap_eV": 3.32, "stable_charges": [0, -1, -2], "further_charges_may_be_stable": true, "transition_levels": [{"charges": "0/-1", "above_valence_band_eV": 2.38, "below_conduction_band_eV": 0.94}, {"charges": "-1/-2", "above_valence_band_eV": 2.99, "below_conduction_band_eV": 0.33}], "formation_energy_with_fermi_level_at_valence_band_top_eV": {"0": 2.68, "-1": 5.06, "-2": 8.05}, "formation_energy_with_fermi_level_in_mid_gap_eV": 2.68, "growth_for_these_energies": {"chemical_potentials_from_elements_at_0_K_eV": {"Pd": -0.43, "Ba": -6.78}, "in_equilibrium_with": ["solid BaTeO₄ from the Materials Project", "solid PdO from the Materials Project", "solid BaTe₂O₆ from the Materials Project"]}, "opposite_growth": {"chemical_potentials_from_elements_at_0_K_eV": {"Pd": -0.43, "Ba": -6.07}, "in_equilibrium_with": ["solid BaTeO₄ from the Materials Project", "solid PdO from the Materials Project", "solid Ba₃Te₂O₉ from the Materials Project"], "adds_to_formation_energy_eV": 0.7}, "unpaired_electrons": {"0": 2, "-1": 1, "-2": 0}, "capture_of_a_carrier": {"charge_before": -1, "captures": "hole", "zero_phonon_line_eV": 2.38, "relaxation_energy_eV": 0.97, "mean_phonon_energy_meV": null, "huang_rhys_factor": null, "classical_barrier_to_nonradiative_capture_eV": null, "emission_peak_if_radiative_eV": 1.41, "emission_width_at_300_K_eV": 0.54}}, "ground_state": {"method": "r²SCAN", "program": "our DFT code", "energy_above_hull_meV_per_atom": 0, "magnetic_order": "none"}, "notes_on_the_results": {"notes": ["Aligned by the mean electrostatic potential, HSE06's valence-band top lies 0.96 eV below r²SCAN's, and its conduction-band bottom 0.40 eV above r²SCAN's, whose gap is 1.97 eV with the supercell's settings. These values leave out spin–orbit coupling, which narrows the ground state's gap by 0.05 eV. Unless it is said below, a deep level stays put while those edges move, so its depth changes by that edge's shift.", "At a charge of +2, it has 3 O at 2.04 to 2.08 Å, where Ba had 6 O at 2.68 Å (of which 3 O are now 3.35 Å away), and lies 0.9 Å off the site. At a charge of 0, with two unpaired electrons and 71% of the atoms' spin on one Pd, it has 3 O at 2.12 Å, where Ba had 6 O at 2.68 Å (of which 3 O are now 3.27 Å away), and lies 0.8 Å off the site. At a charge of −1, with one unpaired electron and 76% of the atoms' spin on one Pd, it has 3 O at 2.08 to 2.49 Å, where Ba had 6 O at 2.68 Å (of which 4 O are now 2.90 to 3.77 Å away), and lies 1.5 Å off the site. At a charge of −2, it has 3 O at 2.14 to 2.31 Å, where Ba had 6 O at 2.68 Å (of which 3 O are now 3.15 to 3.23 Å away), and lies 0.8 Å off the site.", "At a charge of +4 it or the atoms near it can rearrange, but the best such structure that was found misses being stable by 0.24 eV where it comes nearest: it has 3 O at 1.99 to 2.04 Å, where Ba had 6 O at 2.68 Å (of which 3 O are now 3.27 to 3.45 Å away), and lies 1.1 Å off the site, and one O atom has moved 1.4 Å off its site, and two O have formed a bond of 1.52 Å.", "By these energies the crystal can't form from O₂ at 1000 K and 1 bar (−1.10 eV for O), so the growth that needs the least of that gas is taken, whether or not it is the best.", "At a charge of −1 the defect can capture a hole from the valence-band top, which frees 2.38 eV. The atoms then rearrange, by 16.9 amu^½ Å in mass-weighted distance, and give 0.97 eV to phonons, so the emission peaks at 1.41 eV. Of that relaxation, 0.13 eV is the correction for the cell's size, mostly for the ions' polarisation beyond it. The motion and its forces are only those within the cell. An atom moves by 1.5 Å or more, so that distance is too long if a like site lies nearer. By the forces that set off that motion, the phonons' mean energy is 19 meV, and so the Huang–Rhys factor is 52. That makes the band 0.32 eV wide at half its height in the cold, and 0.54 eV at 300 K. The two states' parabolas cross 0.52 eV up, which is the classical barrier to capture without light. Any error in HSE06's gap passes into these energies. One pair of parabolas doesn't describe so long a move, so the phonons' energy, the Huang–Rhys factor and the barrier can't be trusted. The hole is taken from its band's edge, though by this method it first traps itself in this crystal, by 0.37 eV, which would lower the zero-phonon line by as much. In our tests in GaN, this method's emission peaks were 0.15 to 0.9 eV too low.", "Where Pd has a partly filled d or f shell, its levels are less sure, since r²SCAN misplaces such a shell. Not every starting structure settled in the search for a distortion that traps an electron at a charge of +4, so a lower state at a charge of +3 may have been missed.", "The charge +1 misses being stable by 0.53 eV. But its hole is taken to move with the valence-band top from r²SCAN to HSE06, which adds 0.95 eV, while those at +2 aren't, in much the same structure. So it may be stable, and its energy and levels aren't settled. Whether a charge more positive than 0 is stable isn't known, since that turns on an energy that this method can't give.", "These numbers aren't settled, and are only for information. With the Fermi level at the valence-band top, the formation energy came out at 1.73 eV at a charge of +4, 3.27 eV at +3, 1.48 eV at +2 and 2.61 eV at +1. Counted from the valence-band top, the runs put the level (+2/0) at 0.60 eV.", "The level (−1/−2) lies inside r²SCAN's own conduction band, and would leave the gap if it moved with that edge to HSE06's. By this method, the last electron at a charge of −2 is bound hardly more deeply, if at all, than one that traps itself in the perfect crystal, which gains 0.69 eV with its self-interaction avoided. So it may belong or pass to the host, and that charge may not be stable. Each charge's spin was chosen at a k-point that splits degenerate levels, and in PBEsol unless another came close there, so a higher one may be the true one. Only the nearest neighbours are listed, so longer bonds may be left out. In such a compound of Pd, HSE06's gap may be too wide as well as too narrow, and the levels' depths err with it. The edges' error also passes into the formation energies of charged states, and of those with a shallow or localised carrier."], "on_the_method": {"known_error": "This sort of defect wasn't checked systematically, but donors' levels deeper than 0.1 eV were 0.4 eV from measured ones on average, and anion vacancies' 0.6 eV; formation energies were 0.5 eV off for Schottky and Frenkel pairs, nearly all in halides, and a like calculation of neutral oxygen vacancies was 0.8 eV off."}}, "run_times": {"this_property": ["Our DFT code, r²SCAN single point (9 atoms, 81 k-points): 12 s on 4 vCPUs (Intel Xeon).", "Our DFT code, HSE06 single point with band energies (9 atoms, 81 k-points, bands at 1 k-point): 19 s on 16 vCPUs (AMD EPYC).", "Our DFT code, r²SCAN single point with band energies (9 atoms, 180 k-points, bands at 4 k-points): 16 s on 4 vCPUs (Intel Xeon).", "Our DFT code, r²SCAN DFPT Γ-point phonons, permittivity and Born charges with their ground state (9 atoms, 5×5×5 k-mesh, further k-points of its own for the field's response): 25 s on 16 vCPUs (AMD EPYC).", "pydefect, finite-size charge corrections, 31 runs: 2 s each on 4 vCPUs (Intel Xeon), summing to 62 s.", "Its runs, timed or not, include those on the perfect crystal, and any on an element, but not those behind its hull of competing phases."]}}